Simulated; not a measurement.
{"formula": "Ta2Co2RuIrZn2", "space_group": "P-4m2", "property": "orbital make-up of the electronic states", "method": {"name": "r²SCAN, with Löwdin's projections of the states", "program": "our DFT code", "known_error": "In our tests on 61 crystals, our DFT code and VASP agreed within 0.05 eV on a centre and 1 point on a share nine times in ten, but another choice of orbitals often changes a share by 10 to 60% of itself, and typically moves a centre by 0.1 eV, or by 0.3 for an early metal's d and 0.7 for a metal's p."}, "notes": ["Our DFT code projects the states on free atoms' orbitals, made orthogonal by Löwdin's method, and our own script averages over energy, so counts and shares are approximate.", "A shell's centre is the mean energy of the middle 80% of its filled states, over all its element's atoms, and its marks are the means around their 10% and 90% points. Its count includes its share of the bonds, so a formally empty shell has one too.", "In our tests against measurement (in arXiv:1505.05245 and arXiv:2007.11150), r²SCAN put the d states of Zn and Cd 1.6 to 3.2 eV too high.", "Energies are from the Fermi level, and states are counted down to −12 eV, or −17 for Ta 5d and Zn 3d. A shell may have gaps between its marks, so its centre is a mean and needn't be a level. Weight in a distant band can pull a mark far out, and the centre too.", "Densities of states are of both spins, and are converged to about 5%, except beside narrow peaks and in dips. Those at the Fermi level are averaged over about 0.1 eV, so beside a steep edge they take in its tail.", "The rest of the states lies in shells that aren't named, such as most elements' outer s, or in no orbital, as between the atoms. Most metals' empty p shells aren't projected on, so their neighbours' counts and shares take in part of that weight.", "These states are calculated without spin–orbit coupling, which would split Ir 5d and Ta 5d.", "The remaining notes are on the crystal's structure and ground state.", "r²SCAN puts the magnetic metals Cr, Fe and Co too low in energy beside many of their compounds, so one that has been made can seem unstable, most of all where that element is among its competing phases.", "r²SCAN can give a metal moments that are too large, or that the real one lacks, and can choose the wrong order."], "values": {"filled_shells": {"Ta 5d": {"electrons_per_atom": 4.1, "centre_eV": -3.17, "lower_mark_eV": -6.0, "upper_mark_eV": -1.0}, "Co 3d": {"electrons_per_atom": 7.9, "centre_eV": -2.17, "lower_mark_eV": -3.9, "upper_mark_eV": -0.9}, "Ru 4d": {"electrons_per_atom": 7.6, "centre_eV": -2.7, "lower_mark_eV": -5.1, "upper_mark_eV": -1.1}, "Ir 5d": {"electrons_per_atom": 8.1, "centre_eV": -3.53, "lower_mark_eV": -5.8, "upper_mark_eV": -1.5}, "Zn 3d": {"electrons_per_atom": 9.9, "centre_eV": -7.24, "lower_mark_eV": -7.4, "upper_mark_eV": -6.4}}, "states_at_the_fermi_level_per_eV_per_atom": 0.28, "mean_states_per_eV_per_atom_in_ranges_from_the_fermi_level": {"−1.5 to 0 eV": 0.83, "−0.3 to 0 eV": 0.28, "0 to 0.3 eV": 0.28, "0 to 1.5 eV": 0.47}, "shares_at_the_fermi_level_percent": {"Ta 5d": 29, "Co 3d": 26, "Ru 4d": 15, "Ir 5d": 8, "Zn 3d": 1, "the rest": 21}, "states_at_the_fermi_level_per_eV_per_atom_of_its_element": {"Ta 5d": 0.32, "Co 3d": 0.28, "Ru 4d": 0.34, "Ir 5d": 0.18, "Zn 3d": 0.01}}, "structure": {"cell": {"a": 4.29, "c": 6.04}, "sites": [["Ta", "2g", 0, 0.5, 0.2479], ["Co", "1a", 0, 0, 0], ["Co", "1c", 0.5, 0.5, 0.5], ["Ru", "1b", 0.5, 0.5, 0], ["Ir", "1d", 0, 0, 0.5], ["Zn", "2g", 0, 0.5, 0.7523]], "relaxed_in": "r²SCAN", "starting_structure": "a calculated one from the Open Quantum Materials Database"}, "ground_state": {"method": "r²SCAN", "program": "our DFT code", "energy_above_hull_meV_per_atom": 36, "magnetic_order": "ferrimagnetic", "kind_of_order_is_decided_in_this_method": false}, "notes_on_the_results": {"notes": ["Within 1.5 eV of the Fermi level the density of states, per eV and atom and averaged over about 0.1 eV, is highest (1.39) at −1.25 eV. Within 1.5 eV of the Fermi level it is lowest (0.27) at +0.25 eV."]}, "run_times": {"this_property": ["Our DFT code, r²SCAN single point with density of states (8 atoms, 384 k-points, 2,475-point k-mesh for the density of states, spin-polarised): 73 s on 16 vCPUs (AMD EPYC)."]}}